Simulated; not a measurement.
{"formula": "Sr2YNbO6", "space_group": "Pn-3", "property": "point defect", "of": {"defect": "O vacancy"}, "method": {"name": "r²SCAN supercell at one k-point, searched from several starting structures in PBEsol, corrected for its size, and set against HSE06's band edges", "program": "VASP 6.6.1, with our DFT code for the band edges and the permittivity, and pydefect 0.10.1 for the correction", "known_error": "Seven anion vacancies' levels were 0.6 eV from measured ones on average; formation energies were 0.5 eV off for Schottky and Frenkel pairs, nearly all in halides, and a like calculation of neutral oxygen vacancies was 0.8 eV off."}, "notes": ["The remaining notes are on the crystal's structure and ground state.", "In a wide-gap oxide of Ti, V, Nb, Ta, Mo or W, the gap in r²SCAN is typically 0 to 15% below the measured edge of absorption, by our tests."], "caution": "Some of these results are doubtful; see the notes after them.", "structure": {"origin_choice": 2, "cell": {"a": 8.289}, "sites": [["Sr", "2a", 0.25, 0.25, 0.25], ["Sr", "6d", 0.25, 0.75, 0.75], ["Y", "4b", 0, 0, 0], ["Nb", "4c", 0.5, 0.5, 0.5], ["O", "24h", 0.0314, 0.5371, 0.7645]], "relaxed_in": "r²SCAN", "starting_structure": "a calculated one from the Materials Project"}, "values": {"stable_charges": null, "transition_levels": null, "formation_energy_with_fermi_level_at_valence_band_top_eV": null, "formation_energy_with_fermi_level_in_mid_gap_eV": null}, "ground_state": {"method": "r²SCAN", "program": "our DFT code", "energy_above_hull_meV_per_atom": 24, "magnetic_order": "none"}, "notes_on_the_results": {"notes": ["By its imaginary polar vibration the perfect crystal would distort at 0 K, and these numbers are for the undistorted form.", "Charges from +2 to 0 were calculated, in a supercell of 80 atoms whose images lie 11.7 Å apart. There, at one mean-value k-point, away from Γ, VASP relaxed four defect structures with PBEsol, and then, with r²SCAN, the best at each charge that the defect held. A relaxation stops, often at its first step in the second functional, once it is predicted to gain under 4 meV more in the first or 8 meV in the second, and that gain is counted. One that runs out of steps may have up to 50 meV left. The size correction (after Kumagai and Oba) uses a static permittivity taken as over 200. In our DFT code's perturbation theory with r²SCAN a polar vibration is imaginary, at 55i cm⁻¹, so the crystal has no static permittivity of its own, and that vibration is taken as real and very soft.", "The band edges are HSE06's, by our DFT code, 4.8 eV apart. Aligned by the mean electrostatic potential, HSE06's valence-band top lies 0.72 eV below r²SCAN's, and its conduction-band bottom 0.33 eV above r²SCAN's, whose gap is 3.72 eV with the supercell's settings. Unless it is said below, a deep level stays put while those edges move, so its depth changes by that edge's shift.", "The defect's levels aren't settled, since at a charge of +2 and 0 the whole cell rearranged. Started from the same rearrangement, the perfect supercell falls by 2.03 eV in PBEsol, so at the search's rough settings the crystal itself isn't stable.", "These further numbers aren't settled. States at a charge of +2 and 0 aren't counted, since the whole cell rearranged. If they are counted, then by r²SCAN's own states, at +2 and 0, (+2/0) lies 0.95 eV below the conduction-band bottom. A rearranged cell's energy may include the 2.03 eV that the perfect supercell gains too. The formation energy in mid-gap is then −2.92 eV, under the conditions of growth that favour the defect most.", "The remaining notes are on the crystal's structure and ground state.", "The crystal lies 24 meV per atom above another structure of this formula, a measured one (COD 2100265) in space group P2_1/c."]}, "run_times": {"this_property": ["Our DFT code, r²SCAN single point (40 atoms, 3×3×3 k-mesh): 22 s on 4 vCPUs (Intel Xeon).", "Our DFT code, HSE06 single point (40 atoms, 3×3×3 k-mesh): 2.0 min on 16 vCPUs (Intel Xeon).", "Our DFT code, r²SCAN single point with band energies (40 atoms, 32 k-points, bands at 4 k-points): 31 s on 4 vCPUs (Intel Xeon).", "Our DFT code, r²SCAN DFPT Γ-point phonons, permittivity and Born charges with their ground state (40 atoms, 3×3×3 k-mesh, further k-points of its own for the field's response): 2.6 min on 16 vCPUs (Intel Xeon).", "pydefect, finite-size charge corrections, 2 runs: 3 s each on 4 vCPUs (AMD EPYC).", "Its runs, timed or not, include those on the perfect crystal, and any on an element, but not those behind its hull of competing phases."]}}